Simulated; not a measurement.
{"formula": "MgRuGa2", "space_group": "Cmcm", "property": "Bader charges", "method": {"name": "r²SCAN, with Bader's analysis of the density", "program": "our DFT code", "known_error": "In our tests on over 100 crystals, our DFT code's and VASP's mean charges of an element differed by 0.01 e in the median, and by about 0.3 e at most, in perchlorates, where our DFT code's match a calculation with all the electrons."}, "notes": ["A Bader charge is not an oxidation state: in a salt it's usually smaller, and in an alloy it also counts how the atoms share the space.", "Our own script averages the atoms' charges, and gives any maximum of the density on a bond between two like atoms of a non-metal or metalloid to those atoms.", "Electrons between the atoms, as in an electride, count as an atom's unless the density has a maximum there."], "values": {"mean_charges_e": {"Mg": 1.58, "Ru": -1.41, "Ga": -0.09}, "mean_basin_volumes_Å3": {"Mg": 6.1, "Ru": 22.9, "Ga": 17.8}}, "structure": {"cell": {"a": 3.256, "b": 9.857, "c": 8.051}, "sites": [["Mg", "4c", 0, 0.0442, 0.25], ["Ru", "4c", 0, 0.7658, 0.25], ["Ga", "8f", 0, 0.3589, 0.0384]], "relaxed_in": "r²SCAN", "starting_structure": "a calculated one from the Alexandria database"}, "ground_state": {"method": "r²SCAN", "program": "our DFT code", "energy_above_hull_meV_per_atom": 72, "magnetic_order": "none"}, "notes_on_the_results": {"notes": ["The remaining notes are on the crystal's structure and ground state.", "The crystal lies 72 meV per atom above another structure of this formula, one built by analogy with a form of MgCoGa₂, in space group P2_1/c."]}, "run_times": {"this_property": ["Our DFT code, r²SCAN single point with Bader charges (8 atoms, 648 k-points): 35 s on 4 vCPUs (Intel Xeon)."]}}